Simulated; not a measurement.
{"formula": "ScTi2Al", "space_group": "Cmcm", "property": "altermagnetism and spin splitting", "method": {"name": "r²SCAN", "program": "dft", "known_error": "Its classing of a given order agreed with a second analysis for all 137 antiferromagnets in our tests, so it is as sure as the calculated order and structure."}, "caution": "The crystal's structure or ground state is in some doubt; see the notes after the results.", "values": {"is_altermagnet": false, "largest_spin_moment_within_a_sphere_μB": 1.01}, "structure": {"cell": {"a": 3.24, "b": 20.705, "c": 4.536}, "sites": [["Sc", "4c", 0, 0.2011, 0.25], ["Ti", "4c", 0, 0.5707, 0.25], ["Ti", "4c", 0, 0.9561, 0.25], ["Al", "4c", 0, 0.345, 0.25]], "relaxed_in": "r²SCAN", "starting_structure": "a calculated one from the Alexandria database"}, "ground_state": {"method": "r²SCAN", "program": "dft", "energy_above_hull_meV_per_atom": 76, "magnetic_order": "antiferromagnetic"}, "notes_on_the_results": {"notes": ["In the calculated order, spins are opposed in all of the Ti1–Ti1 pairs at 3.24 Å and in none at 3.70 Å. An element's sites are numbered as they come in the structure. The real crystal's pattern can be another.", "It isn't an altermagnet, since a translation takes one spin's atoms to the other's, which makes the two spins' bands the same at every k-point. None of the orders that were searched is one.", "The remaining notes are on the crystal's structure and ground state.", "Only some starts reach its moments, and DFT often gives such a metal moments that the real one lacks, so this one's may not be real.", "In its magnetic order, a distortion strains the crystal by up to 0.2% and shifts atoms by up to 0.02 Å, which is averaged out in the structure that is given."]}}